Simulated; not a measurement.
{"formula": "ScCr2B6", "space_group": "P6/mmm", "property": "orbital make-up of the electronic states", "method": {"name": "r²SCAN, with Löwdin's projections of the states", "program": "our DFT code", "known_error": "In our tests on 61 crystals, our DFT code and VASP agreed within 0.05 eV on a centre and 1 point on a share nine times in ten, but another choice of orbitals often changes a share by 10 to 60% of itself, and typically moves a centre by 0.1 eV, or by 0.3 for an early metal's d and 0.7 for a metal's p."}, "notes": ["Our DFT code projects the states on free atoms' orbitals, made orthogonal by Löwdin's method, and our own script averages over energy, so counts and shares are approximate.", "A shell's centre is the mean energy of the middle 80% of its filled states, over all its element's atoms, and its marks are the means around their 10% and 90% points. Its count includes its share of the bonds, so a formally empty shell has one too.", "Energies are from the Fermi level, and states are counted down to −17 eV. A shell may have gaps between its marks, so its centre is a mean and needn't be a level. Weight in a distant band can pull a mark far out, and the centre too.", "Densities of states are of both spins, and are converged to about 5%, except beside narrow peaks and in dips. Those at the Fermi level are averaged over about 0.1 eV, so beside a steep edge they take in its tail.", "The rest of the states lies in shells that aren't named, such as most elements' outer s, or in no orbital, as between the atoms. Most metals' empty p shells aren't projected on, so their neighbours' counts and shares take in part of that weight.", "The d shell of Sc is wide enough to take in part of the neighbours' states, so its weight in the filled states and at the Fermi level can be too high.", "The remaining notes are on the crystal's structure and ground state.", "r²SCAN puts the magnetic metals Cr, Fe and Co too low in energy beside many of their compounds, so one that has been made can seem unstable, most of all where that element is among its competing phases.", "r²SCAN can give a metal moments that are too large, or that the real one lacks, and can choose the wrong order."], "values": {"filled_shells": {"Sc 3d": {"electrons_per_atom": 2.0, "centre_eV": -3.85, "lower_mark_eV": -9.4, "upper_mark_eV": -0.9}, "Cr 3d": {"electrons_per_atom": 5.0, "centre_eV": -2.58, "lower_mark_eV": -6.5, "upper_mark_eV": -0.7}, "B 2p": {"electrons_per_atom": 2.6, "centre_eV": -5.21, "lower_mark_eV": -10.0, "upper_mark_eV": -2.3}}, "states_at_the_fermi_level_per_eV_per_atom": 0.2, "mean_states_per_eV_per_atom_in_ranges_from_the_fermi_level": {"−1.5 to 0 eV": 0.35, "−0.3 to 0 eV": 0.18, "0 to 0.3 eV": 0.22, "0 to 1.5 eV": 0.32}, "shares_at_the_fermi_level_percent": {"Cr 3d": 68, "B 2p": 22, "Sc 3d": 8, "the rest": 2}, "states_at_the_fermi_level_per_eV_per_atom_of_its_element": {"Sc 3d": 0.14, "Cr 3d": 0.6, "B 2p": 0.065}}, "structure": {"cell": {"a": 5.203, "c": 3.234}, "sites": [["Sc", "1a", 0, 0, 0], ["Cr", "2c", "1/3", "2/3", 0], ["B", "6k", 0.3386, 0, 0.5]], "relaxed_in": "r²SCAN", "starting_structure": "a calculated one from the Alexandria database"}, "ground_state": {"method": "r²SCAN", "program": "our DFT code", "energy_above_hull_meV_per_atom": 52, "magnetic_order": "ferromagnetic"}, "notes_on_the_results": {"notes": ["Within 1.5 eV of the Fermi level the density of states, per eV and atom and averaged over about 0.1 eV, is highest (0.59) at −1.20 eV. It stays above half of that from −1.48 to −0.58 eV. Within 1.5 eV of the Fermi level it is lowest (0.17) at −0.15 eV."]}, "run_times": {"this_property": ["Our DFT code, r²SCAN single point with density of states (9 atoms, 704 k-points, 4,500-point k-mesh for the density of states, spin-polarised): 15 s on 16 vCPUs (AMD EPYC)."]}}